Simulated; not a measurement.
{"formula": "CaPdSi", "space_group": "Imm2", "property": "Bader charges", "method": {"name": "r²SCAN, with Bader's analysis of the density", "program": "our DFT code", "known_error": "In our tests on over 100 crystals, our DFT code's and VASP's mean charges of an element differed by 0.01 e in the median, and by about 0.3 e at most, in perchlorates, where our DFT code's match a calculation with all the electrons."}, "notes": ["A Bader charge is not an oxidation state: in a salt it's usually smaller, and in an alloy it also counts how the atoms share the space.", "Our own script averages the atoms' charges, and gives any maximum of the density on a bond between two like atoms of a non-metal or metalloid to those atoms.", "Electrons between the atoms, as in an electride, count as an atom's unless the density has a maximum there."], "caution": "The crystal's structure or ground state is in some doubt; see the notes after the results.", "structure": {"cell": {"a": 4.323, "b": 7.164, "c": 7.36}, "sites": [["Ca", "2a", 0, 0, 0], ["Ca", "2b", 0, 0.5, 0.1073], ["Pd", "4d", 0, 0.2054, 0.3932], ["Si", "4d", 0, 0.3239, 0.7207]], "relaxed_in": "r²SCAN", "starting_structure": "a calculated one from the Open Quantum Materials Database"}, "values": {"mean_charges_e": {"Ca": 1.37, "Pd": -1.01, "Si": -0.37}, "mean_basin_volumes_Å3": {"Ca": 13.1, "Pd": 23.7, "Si": 20.2}}, "ground_state": {"method": "r²SCAN", "program": "our DFT code", "energy_above_hull_meV_per_atom": 24, "magnetic_order": "none"}, "notes_on_the_results": {"notes": ["The remaining notes are on the crystal's structure and ground state.", "Another structure of this formula, one from the Materials Project in space group P2_1/c, lies 16 meV per atom below the crystal."]}, "run_times": {"this_property": ["Our DFT code, r²SCAN single point with Bader charges (6 atoms, 768 k-points): 24 s on 4 vCPUs (AMD EPYC)."]}}